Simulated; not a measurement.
{"formula": "MgIr2Ga", "space_group": "P4/mmm", "property": "optical response and colour of a metal", "method": {"name": "r²SCAN", "program": "dft", "known_error": "In our tests on 21 metals, its reflectance near 633 nm missed the measured one by 4 percentage points in the median, but by 19 to 28 in copper, TiN and AuAl₂, and in an earlier test by 38 in VN."}, "notes": ["The spectrum is that of independent particles, without local fields or spin–orbit coupling. The free electrons' damping isn't calculated, but taken as 0.1 eV. The transitions between bands are smeared by 0.1 eV, and their lifetimes, which would smooth peaks and dips, are left out.", "A reflectance is a flat surface's at normal incidence, and the colour is that of its mirror reflection in daylight. They and ε are means over polarisations. The film is free-standing and has that mean ε, and the sunlight is AM1.5G. The sphere is far smaller than the wavelength, and a value for a range is a mean over photon energy. The dip is the lowest clear local minimum from 390 to 750 nm, and its place is only rough.", "The lowest plasmon is taken as the first energy at which ε₁ rises through zero with an ε₂ under 2, or under 5 if that zero is sharp. The strongest peak of energy loss can lie far higher. Over 8 eV ε₁ often grazes zero, so the plasmon can be many eV wide, and another zero could have counted. Its energy hasn't been tested against measurement."], "structure": {"cell": {"a": 3.046, "c": 6.124}, "sites": [["Mg", "1a", 0, 0, 0], ["Ir", "2h", 0.5, 0.5, 0.2636], ["Ga", "1b", 0, 0, 0.5]], "relaxed_in": "r²SCAN", "starting_structure": "a calculated one from the Open Quantum Materials Database"}, "values": {"unscreened_plasma_energy_of_free_electrons_eV": 6.85, "least_unscreened_plasma_energy_over_polarisations_eV": 6.61, "polarisation_of_plasmon_and_onset": "none, as they are those of the mean ε", "lowest_plasmon_eV": 19.64, "interband_onset_eV": null, "reflectance_percent": {"450 nm": 46, "550 nm": 46, "633 nm": 45, "650 nm": 44}, "permittivity_at_633_nm": {"ε1": 2.1, "ε2": 14}, "dip_in_reflectance": {"wavelength_nm": 720, "reflectance_percent": 41}, "interband_ε2": {"0.5 eV": 26, "0.75 eV": 15, "1 eV": 6.9, "1.25 eV": 5.3, "1.5 eV": 6.2, "2 eV": 13, "3 eV": 12, "5 eV": 6.7}, "colour_CIELAB": {"L*": 73, "a*": -1, "b*": 0, "C*": 1}, "sunlight_absorbed_by_an_opaque_piece_percent": 39, "daylight_through_a_10_nm_film_percent": 31, "width_of_hyperbolic_range_eV": 0.0, "absorption_of_a_small_sphere_in_water_um2_per_um3": {"400 to 700 nm": 18, "700 to 1350 nm": 9.5}, "mean_interband_ε2_from_800_to_2500_nm": 10}, "ground_state": {"method": "r²SCAN", "program": "dft", "energy_above_hull_meV_per_atom": 8, "magnetic_order": "none"}, "notes_on_the_results": {"notes": ["The free electrons' plasma energy is 6.85 eV (7.0 across c and 6.6 along c). The mean ε₁ first rises through zero at 1.68 eV, but with an ε₂ of 9.6 that is too damped to count as a plasmon. The lowest zero that is sharp, or has little loss, is the plasmon at 19.64 eV.", "Up to 8 eV, the mean ε₂ of the transitions between bands has local peaks of 14 at 2.2 eV and 8.4 at 6.1 eV. It is already over 1 at 0.3 eV, the lowest energy that is looked at, so no onset is given. A clear window, in which it stays under 1 just above the plasmon, is looked for only where the plasmon lies under 5 eV.", "At 633 nm, depending on the polarisation, it reflects 44% across c and 47% along c, a contrast of 3 points.", "Between 0.5 and 5 eV, a small sphere of it in water absorbs with its most prominent peak at 1.55 eV, where its cross-section for each volume is 21 μm² per μm³ and ε is −3.7 + 7.5i for the polarisation that absorbs most. By 5 eV that cross-section has risen further, to 55. The sphere's plasmon needs ε₁ near −3.5 and a small ε₂.", "From 6.71 eV to 7.38 eV, ε₁ is negative for one polarisation and positive for another, and that is the widest of several such stretches. But to count as hyperbolic it has to be larger in size than ε₂ in both, and no such range is 0.05 eV wide. Within that stretch it comes nearest at 6.96 eV, where ε is 0.77 + 6.4i across c and −0.85 + 6.9i along c.", "The remaining notes are on the crystal's structure and ground state.", "The crystal lies 8 meV per atom above another structure of this formula, one from the Materials Project in space group Fm-3m."]}, "run_times": {"this_property": ["r²SCAN single point with independent-particle optics (4 atoms, 980 k-points, 245-point k-mesh for the optics, 58 bands, k·p interpolation between the k-points): 25 s on 4 vCPUs (AMD EPYC)."]}}